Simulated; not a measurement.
{"material": "amorphous La₀.₆Ta₀.₄O₁.₉ on monolayer MoS₂", "family": "amorphous insulators on monolayer channels", "design": {"channel": "MoS2", "host": "La", "guest": "Ta", "share": 0.4, "nitrogen": 0}, "what": "one cell of amorphous La₀.₆Ta₀.₄O₁.₉", "formula": "La19Ta13O61", "method": "Quenched from the melt with the learned potential PET-MAD, which also gave the vibrations, and relaxed with its cell in r²SCAN (our DFT code). The gap with vibrations is from one snapshot, so its difference from the gap at rest is noisy. A gap is at Γ. It passes over one filled level for every 20 anions, and up to as many empty ones that are spread over fewer than ten atoms. The optical permittivity is from r²SCAN in VASP.", "check_against_measurements": {"summary": "This method failed its check, against 20 barriers for holes by photoemission on MoS₂ and WS₂ of one or more layers. A change of insulator was 1.31 eV off (root mean square), where 0.5 was allowed and predicting no change gives 1.28. The values were 1.0 eV off, and the worst, one each of TiO₂ and ZnO, 2.5 eV. Three changes of channel on silica were 0.95 eV off, against 0.57. Six conduction edges by internal photoemission were from 0.4 eV too low to 1.4 eV too high. These figures are from before hydrogen was tethered to the anions in the melt. The channel's gap, which the barrier for electrons subtracts, is unchecked, as are the density, the permittivity and the bonds.", "properties": {}}, "caveats": ["By our own rule, a cell is partly crystallised if its cations' strongest Bragg peak is over half a perfect crystal's. Glassy ones have 0.15 to 0.4 of it, and some lie between.", "The hybrid's gaps of these glasses can miss those of real films by about 2 eV either way. Silica's is 9.9 eV against a measured 8.9 (Afanas'ev and Stesmans, 2000)."], "quench_ps": 13.8, "partly_crystallised": false, "density_g_cm3": 6.425, "optical_permittivity_zz": 3.686, "gap_ev": {"r2scan": 4.307, "hse06": 5.389, "dielectric_dependent_pbe0": 6.346, "dielectric_dependent_pbe0_with_vibrations": 6.193}, "cations": {"La": {"anions_around": 7.105, "median_bond_angstrom": 2.517}, "Ta": {"anions_around": 5.231, "median_bond_angstrom": 1.912}}, "largest_force_left_ev_angstrom": 0.031, "structure_from_learned_potential": {"lattice_angstrom": [[11.565, 0.0, 0.0], [0.0, 11.565, 0.0], [0.0, 0.0, 11.565]], "sites_fractional": [["O", 0.1409, 0.9708, 0.8242], ["O", 0.4458, 0.4309, 0.8654], ["O", 0.6105, 0.9908, 0.8177], ["Ta", 0.6382, 0.4387, 0.4244], ["La", 0.4428, 0.634, 0.3019], ["La", 0.5875, 0.9912, 0.6287], ["O", 0.29, 0.5234, 0.4915], ["O", 0.9655, 0.6112, 0.867], ["La", 0.418, 0.9633, 0.9033], ["O", 0.8863, 0.9642, 0.4242], ["O", 0.9212, 0.4005, 0.7183], ["Ta", 0.2653, 0.5239, 0.6577], ["La", 0.7278, 0.6877, 0.5772], ["La", 0.0526, 0.4257, 0.8816], ["O", 0.7078, 0.5939, 0.7507], ["O", 0.7622, 0.8826, 0.6038], ["O", 0.314, 0.3712, 0.6789], ["La", 0.2441, 0.1938, 0.124], ["O", 0.0096, 0.0758, 0.5789], ["Ta", 0.5833, 0.7628, 0.0848], ["La", 0.5858, 0.4453, 0.7204], ["O", 0.1804, 0.9945, 0.2497], ["O", 0.5011, 0.4286, 0.3208], ["O", 0.874, 0.1713, 0.3126], ["O", 0.5475, 0.786, 0.6084], ["O", 0.7448, 0.7766, 0.0215], ["O", 0.1371, 0.6854, 0.0517], ["La", 0.1037, 0.6806, 0.4722], ["O", 0.0848, 0.1101, 0.028], ["O", 0.4585, 0.1115, 0.4959], ["O", 0.2893, 0.7959, 0.905], ["O", 0.9644, 0.3465, 0.4693], ["O", 0.9643, 0.9231, 0.9637], ["O", 0.094, 0.5165, 0.61], ["Ta", 0.0193, 0.0651, 0.8896], ["Ta", 0.9347, 0.4649, 0.5691], ["La", 0.7485, 0.9734, 0.9579], ["La", 0.5716, 0.307, 0.1626], ["O", 0.3029, 0.019, 0.0451], ["O", 0.2175, 0.19, 0.4959], ["O", 0.7041, 0.2901, 0.792], ["Ta", 0.3862, 0.767, 0.6132], ["O", 0.2245, 0.3146, 0.9403], ["La", 0.1002, 0.7461, 0.8115], ["Ta", 0.757, 0.2882, 0.9483], ["O", 0.6962, 0.1804, 0.0518], ["O", 0.1087, 0.2619, 0.259], ["O", 0.6316, 0.9721, 0.4013], ["O", 0.5667, 0.9236, 0.0502], ["O", 0.2238, 0.71, 0.6401], ["O", 0.6392, 0.1591, 0.2991], ["Ta", 0.916, 0.9377, 0.6012], ["La", 0.8774, 0.207, 0.6887], ["O", 0.3753, 0.1528, 0.787], ["O", 0.7487, 0.1305, 0.5406], ["O", 0.4185, 0.7378, 0.1218], ["O", 0.4128, 0.6099, 0.6872], ["O", 0.0657, 0.1898, 0.7803], ["O", 0.4119, 0.9443, 0.3011], ["O", 0.0584, 0.5555, 0.3057], ["O", 0.561, 0.6556, 0.9618], ["La", 0.3622, 0.6187, 0.9609], ["O", 0.3028, 0.5306, 0.1722], ["O", 0.7598, 0.4542, 0.5488], ["La", 0.9459, 0.3686, 0.2475], ["O", 0.6577, 0.4082, 0.002], ["O", 0.2021, 0.7513, 0.2796], ["O", 0.894, 0.9983, 0.7525], ["O", 0.9148, 0.6165, 0.5052], ["O", 0.0786, 0.454, 0.0957], ["O", 0.3605, 0.7726, 0.4517], ["Ta", 0.262, 0.8882, 0.3436], ["O", 0.5486, 0.3538, 0.5346], ["La", 0.2149, 0.0847, 0.6622], ["O", 0.734, 0.394, 0.3002], ["Ta", 0.1482, 0.5757, 0.1699], ["O", 0.2085, 0.555, 0.8166], ["O", 0.6004, 0.5936, 0.4485], ["O", 0.4317, 0.2382, 0.0146], ["O", 0.6168, 0.6912, 0.2251], ["Ta", 0.7673, 0.0776, 0.3918], ["La", 0.7789, 0.5978, 0.9376], ["Ta", 0.5005, 0.0742, 0.3489], ["La", 0.0658, 0.1147, 0.3852], ["O", 0.4127, 0.1944, 0.273], ["La", 0.3545, 0.3211, 0.4572], ["O", 0.3711, 0.9147, 0.6772], ["O", 0.0049, 0.8084, 0.623], ["O", 0.8685, 0.1576, 0.9004], ["O", 0.8823, 0.3845, 0.9926], ["La", 0.158, 0.8932, 0.0611], ["O", 0.1804, 0.924, 0.4738], ["Ta", 0.3675, 0.2898, 0.8774]]}, "structure_after_r2scan": {"lattice_angstrom": [[11.59, 0.265, -0.022], [0.265, 11.391, -0.055], [-0.022, -0.055, 11.689]], "sites_fractional": [["O", 0.1395, 0.9713, 0.8177], ["O", 0.4525, 0.4284, 0.8679], ["O", 0.6104, 0.9868, 0.821], ["Ta", 0.6392, 0.4353, 0.4214], ["La", 0.4421, 0.6359, 0.2987], ["La", 0.5851, 0.9915, 0.6319], ["O", 0.2877, 0.5236, 0.4929], ["O", 0.961, 0.6158, 0.8631], ["La", 0.4167, 0.9604, 0.9036], ["O", 0.8895, 0.9586, 0.4272], ["O", 0.9206, 0.4028, 0.7113], ["Ta", 0.2655, 0.5259, 0.6594], ["La", 0.728, 0.6866, 0.5675], ["La", 0.0521, 0.4255, 0.8759], ["O", 0.7008, 0.5966, 0.7398], ["O", 0.7646, 0.8816, 0.607], ["O", 0.3318, 0.3734, 0.6786], ["La", 0.2424, 0.1975, 0.1219], ["O", 0.004, 0.0804, 0.5829], ["Ta", 0.5823, 0.7647, 0.0862], ["La", 0.5754, 0.451, 0.7107], ["O", 0.1835, 0.0024, 0.2527], ["O", 0.5, 0.428, 0.3212], ["O", 0.8714, 0.17, 0.3169], ["O", 0.546, 0.7885, 0.6047], ["O", 0.7436, 0.7738, 0.024], ["O", 0.1366, 0.6829, 0.0511], ["La", 0.1091, 0.6785, 0.4699], ["O", 0.0839, 0.1122, 0.0278], ["O", 0.4586, 0.1097, 0.4947], ["O", 0.2863, 0.7962, 0.9091], ["O", 0.974, 0.3448, 0.4595], ["O", 0.9724, 0.9187, 0.9631], ["O", 0.0977, 0.5103, 0.6112], ["Ta", 0.0184, 0.0653, 0.8916], ["Ta", 0.9407, 0.4622, 0.5631], ["La", 0.747, 0.9741, 0.961], ["La", 0.5681, 0.2997, 0.1658], ["O", 0.302, 0.0185, 0.0451], ["O", 0.2155, 0.1974, 0.5023], ["O", 0.6973, 0.3002, 0.8006], ["Ta", 0.3859, 0.7671, 0.6142], ["O", 0.2292, 0.3166, 0.9339], ["La", 0.0951, 0.7515, 0.8143], ["Ta", 0.7526, 0.2929, 0.9539], ["O", 0.6993, 0.1775, 0.0533], ["O", 0.106, 0.2628, 0.2574], ["O", 0.6373, 0.9671, 0.4047], ["O", 0.5652, 0.9285, 0.0577], ["O", 0.2246, 0.7101, 0.6407], ["O", 0.6368, 0.153, 0.3007], ["Ta", 0.9159, 0.9385, 0.6014], ["La", 0.8688, 0.2095, 0.6961], ["O", 0.3785, 0.1475, 0.7868], ["O", 0.7496, 0.131, 0.543], ["O", 0.4178, 0.7395, 0.1215], ["O", 0.415, 0.6095, 0.6877], ["O", 0.0588, 0.1952, 0.7871], ["O", 0.4154, 0.9337, 0.3079], ["O", 0.0601, 0.5589, 0.2993], ["O", 0.5581, 0.6644, 0.9569], ["La", 0.3626, 0.617, 0.9628], ["O", 0.3062, 0.5234, 0.1669], ["O", 0.7657, 0.454, 0.5383], ["La", 0.9439, 0.3733, 0.2466], ["O", 0.6546, 0.4111, 0.0203], ["O", 0.2042, 0.7546, 0.2803], ["O", 0.8948, 0.9976, 0.7537], ["O", 0.9199, 0.6164, 0.502], ["O", 0.0803, 0.4477, 0.0912], ["O", 0.3563, 0.7682, 0.4551], ["Ta", 0.262, 0.8912, 0.347], ["O", 0.5553, 0.3492, 0.5306], ["La", 0.2107, 0.088, 0.6649], ["O", 0.7332, 0.3909, 0.2956], ["Ta", 0.1494, 0.5693, 0.1647], ["O", 0.209, 0.5552, 0.8162], ["O", 0.5953, 0.5933, 0.4471], ["O", 0.4341, 0.2325, 0.0139], ["O", 0.6167, 0.6933, 0.2254], ["Ta", 0.7684, 0.0763, 0.3949], ["La", 0.7732, 0.5981, 0.924], ["Ta", 0.5015, 0.0662, 0.3498], ["La", 0.0648, 0.1233, 0.3927], ["O", 0.4095, 0.1899, 0.2747], ["La", 0.3571, 0.3185, 0.4583], ["O", 0.3674, 0.9162, 0.6811], ["O", 0.009, 0.8067, 0.6218], ["O", 0.864, 0.1557, 0.903], ["O", 0.8789, 0.3899, 0.9814], ["La", 0.1625, 0.892, 0.0693], ["O", 0.1798, 0.9322, 0.4761], ["Ta", 0.3743, 0.2877, 0.8766]]}, "run_times": ["r²SCAN and HSE06 on the channel in our DFT code, 2 runs (3 to 12 atoms): 8 to 30 s each on 16 vCPUs (AMD EPYC, Intel Xeon).", "melt, quench and vibrations of the glass with PET-MAD, 6 runs (93 atoms): 707 to 1,874 s each on 4 vCPUs (AMD EPYC, Intel Xeon).", "r²SCAN relaxation of the glass in our DFT code, 6 runs (93 atoms): 169 to 746 s each on 16 vCPUs (AMD EPYC, Intel Xeon).", "levels of the glass in our DFT code, once with HSE06 and twice with dielectric-dependent PBE0, 6 runs (93 atoms): 213 to 417 s each on 16 vCPUs (AMD EPYC, Intel Xeon).", "melt and quench of the film with PET-MAD, 16 runs (116 atoms): 1,809 to 2,712 s each on 4 vCPUs (AMD EPYC).", "relaxation of the sheet on the film with PET-MAD and D3, 16 runs (152 atoms): 348 to 884 s each on 4 vCPUs (AMD EPYC).", "r²SCAN+rVV10 relaxation of the stack in our DFT code, 16 runs (152 atoms): 69 to 183 s each on 16 vCPUs (AMD EPYC, Intel Xeon)."]}